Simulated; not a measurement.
{"formula": "BaAgAlSn2", "space_group": "I-4m2", "property": "Bader charges", "method": {"name": "r²SCAN, with Bader's analysis of the density", "program": "our DFT code", "known_error": "In our tests on over 100 crystals, our DFT code's and VASP's mean charges of an element differed by 0.01 e in the median, and by about 0.3 e at most, in perchlorates, where our DFT code's match a calculation with all the electrons."}, "notes": ["A Bader charge is not an oxidation state: in a salt it's usually smaller, and in an alloy it also counts how the atoms share the space.", "Our own script averages the atoms' charges, and gives any maximum of the density on a bond between two like atoms of a non-metal or metalloid to those atoms.", "Electrons between the atoms, as in an electride, count as an atom's unless the density has a maximum there.", "The values leave out spin–orbit coupling."], "values": {"mean_charges_e": {"Ba": 1.27, "Ag": -0.43, "Al": 0.81, "Sn": -0.82}, "mean_basin_volumes_Å3": {"Ba": 28.4, "Ag": 24.4, "Al": 17.2, "Sn": 32.8}}, "structure": {"cell": {"a": 4.845, "c": 11.555}, "sites": [["Ba", "2a", 0, 0, 0], ["Ag", "2c", 0, 0.5, 0.25], ["Al", "2d", 0, 0.5, 0.75], ["Sn", "4e", 0, 0, 0.3749]], "relaxed_in": "r²SCAN", "starting_structure": "a calculated one from the Alexandria database"}, "ground_state": {"method": "r²SCAN", "program": "our DFT code", "energy_above_hull_meV_per_atom": 43, "magnetic_order": "none"}, "run_times": {"this_property": ["Our DFT code, r²SCAN single point with Bader charges (5 atoms, 600 k-points): 17 s on 4 vCPUs (AMD EPYC)."]}}